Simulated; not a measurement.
{"formula": "Al2S3", "space_group": "I4_1/amd", "property": "point defect", "of": {"defect": "N on S's site", "site": ["S", "16h", 0, 0.0072, 0.7496]}, "method": {"name": "r²SCAN supercell at one k-point, searched from several starting structures in PBEsol, corrected for its size, and set against HSE06's band edges", "program": "VASP 6.6.1, with our DFT code for the band edges and the permittivity, and pydefect 0.10.1 for the correction", "known_error": "Twenty-four acceptors' levels were 0.26 eV from measured ones on average, and mostly too deep, and localised holes were up to 0.8 eV too deep; formation energies were 0.5 eV off for Schottky and Frenkel pairs, nearly all in halides, and a like calculation of neutral oxygen vacancies was 0.8 eV off."}, "notes": ["Charges from +1 to −1 were calculated, in a supercell of 80 atoms whose images lie 10.0 Å apart. There, at one mean-value k-point, away from Γ, VASP relaxed twelve defect structures with PBEsol, and then, with r²SCAN, the best at each charge that the defect held. A relaxation stops, often at its first step in the second functional, once it is predicted to gain under 4 meV more in the first or 8 meV in the second, and that gain is counted. One that runs out of steps may have up to 50 meV left. The size correction (after Kumagai and Oba) uses a static permittivity of 10.2 to 10.7 by axis. Of three sites it is on the one that is lowest at a charge of −1, by 0.47 and 1.13 eV in PBEsol. Its other charges were started only there, and on another site its levels may differ.", "The remaining notes are on the crystal's structure and ground state.", "The gap in r²SCAN is typically 20 to 30% too narrow, by our tests."], "caution": "Some of these results are doubtful; see the notes after them.", "structure": {"origin_choice": 2, "cell": {"a": 7.049, "c": 29.966}, "sites": [["Al", "8c", 0, 0, 0], ["Al", "8e", 0, 0.25, 0.2047], ["Al", "16h", 0, 0.0204, 0.6683], ["S", "16h", 0, 0.0072, 0.7496], ["S", "16h", 0, 0.013, 0.078], ["S", "16h", 0, 0.0192, 0.4131]], "relaxed_in": "r²SCAN", "starting_structure": "a calculated one from the Materials Project"}, "values": {"host_band_gap_eV": 2.59, "stable_charges": [0, -1], "further_charges_may_be_stable": true, "transition_levels": [{"charges": "0/-1", "above_valence_band_eV": 0.74, "below_conduction_band_eV": 1.85, "kind": "hole localised at the defect"}], "formation_energy_with_fermi_level_at_valence_band_top_eV": {"+1": 2.62, "0": 1.82, "-1": 2.56}, "formation_energy_with_fermi_level_in_mid_gap_eV": 1.27, "growth_for_these_energies": {"favours_the_defect": "most", "chemical_potentials_from_elements_at_0_K_eV": {"N": -1.03, "S": -0.58}, "in_equilibrium_with": ["N₂ gas at 1000 K and 1 bar", "solid AlN from the Materials Project"]}, "unpaired_electrons": {"0": 1, "-1": 0}, "capture_of_a_carrier": {"charge_before": 0, "captures": "electron", "zero_phonon_line_eV": 1.85, "relaxation_energy_eV": 0.93, "mean_phonon_energy_meV": 41, "huang_rhys_factor": 22.7, "classical_barrier_to_nonradiative_capture_eV": 0.23, "emission_peak_if_radiative_eV": 0.92, "emission_width_at_300_K_eV": 0.57}}, "ground_state": {"method": "r²SCAN", "program": "our DFT code", "energy_above_hull_meV_per_atom": 0, "magnetic_order": "none"}, "notes_on_the_results": {"notes": ["Aligned by the mean electrostatic potential, HSE06's valence-band top lies 0.46 eV below r²SCAN's, and its conduction-band bottom 0.06 eV above r²SCAN's, whose gap is 2.07 eV with the supercell's settings. Unless it is said below, a deep level stays put while those edges move, so its depth changes by that edge's shift.", "At the level (0/−1) the hole is localised on a pair of S that were 3.31 Å apart. Its energy is taken from the orbital that it empties, in the distorted cell with that orbital filled, since r²SCAN would spread it out, and moves with the valence-band top from r²SCAN to HSE06. It isn't known whether the defect can turn positive, since no starting structure put a second hole into the first one's distortion.", "At a charge of −1, it has 4 Al at 1.88 to 1.99 Å, where S had 4 Al at 2.27 to 2.46 Å. At a charge of 0 the defect has the localised hole. It is shared by two S, which close from 3.31 to 2.92 Å and hold 44% of its orbital each.", "At a charge of +1 it or the atoms near it can rearrange, but the best such structure that was found misses being stable by 0.80 eV where it comes nearest: it has 3 Al at 1.91 to 2.11 Å and 1 S at 1.91 Å, where S had 4 Al at 2.27 to 2.46 Å (of which 1 Al is now 5.44 Å away), and lies 1.1 Å off the site, and one Al atom has moved 2.1 Å away from the defect's site.", "At a charge of 0 the defect can capture an electron from the conduction-band bottom, which frees 1.85 eV. The atoms then move, by 2.7 amu^½ Å in mass-weighted distance, and give 0.93 eV to phonons, so the emission peaks at 0.92 eV. Of that relaxation, 0.14 eV is the correction for the cell's size, mostly for the ions' polarisation beyond it. The motion and its forces are only those within the cell. By the forces that set off that motion, the phonons' mean energy is 41 meV, and so the Huang–Rhys factor is 23. That makes the band 0.46 eV wide at half its height in the cold, and 0.57 eV at 300 K. The two states' parabolas cross 0.23 eV up, which is the classical barrier to capture without light. Any error in HSE06's gap passes into these energies. Stiff modes rule the phonons' mean energy, so the Huang–Rhys factor is a lower bound. In our tests in GaN, this method's emission peaks were 0.15 to 0.9 eV too low.", "By this method a hole also traps itself in the perfect crystal, by 0.28 eV, so no more than the rest of its depth binds it to the defect.", "N₂ is taken as no richer than at 1000 K and 1 bar, and all else is at 0 K. With the Fermi level less than 0.03 eV below the conduction-band bottom its energy is below zero, so it would form until it had pushed the Fermi level back.", "Only the nearest neighbours are listed, so longer bonds may be left out. HSE06 often makes so wide a gap too narrow, by a few tenths of an eV or, in the widest, by over 2 eV, so levels may lie further from one edge or both than is given, and one just inside the true gap may be missed. The edges' error also passes into the formation energies of charged states, and of those with a shallow or localised carrier."]}, "run_times": {"this_property": ["Our DFT code, r²SCAN single point (40 atoms, 25 k-points): 17 s on 4 vCPUs (AMD EPYC).", "Our DFT code, HSE06 single point with band energies (40 atoms, 25 k-points, bands at 1 k-point): 2.5 min on 32 vCPUs (AMD EPYC).", "Our DFT code, r²SCAN single point with band energies (40 atoms, 25 k-points, bands at 4 k-points): 9 s on 16 vCPUs (AMD EPYC).", "Our DFT code, r²SCAN DFPT Γ-point phonons, permittivity and Born charges with their ground state (40 atoms, 25 k-points, further k-points of its own for the field's response): 2.0 min on 16 vCPUs (AMD EPYC).", "pydefect, finite-size charge corrections, 20 runs: 2 to 7 s each on 4 vCPUs, summing to 60 s.", "Its runs, timed or not, include those on the perfect crystal, and any on an element, but not those behind its hull of competing phases."]}}